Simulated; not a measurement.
{"formula": "BaGaAlTe4", "space_group": "P4/nbm", "property": "Raman spectrum", "method": {"name": "harmonic modes at Γ, from force constants by displacements in r²SCAN+rVV10, and Born charges and Raman tensors by perturbation theory in r²SCAN, with Placzek's formula for a powder's areas at 532 nm and 300 K, off resonance", "program": "The DFT code, with our own scripts for the modes, their symmetries and their areas", "known_error": "In our tests on 40 insulators, half of 110 measured Raman lines were met within 1.4%, and nine in ten within 7%; the line of largest area was the one that is measured strongest in 8 of 10 crystals (whose spectra we took from memory), and no efficiency was set against a measured one."}, "notes": ["Strongest means of largest area. Widths aren't calculated, and a narrow line may stand taller.", "Only a few kinds of bond are examined in naming a mode's motion, so it may also stretch others.", "The values leave out spin–orbit coupling.", "The remaining notes are on the crystal's structure and ground state.", "The gap in r²SCAN+rVV10 is typically 20 to 30% too narrow, by our tests.", "With spin–orbit coupling a gap in r²SCAN+rVV10 is usually too narrow, so it needn't be nearer the real one than the gap without."], "caution": "Some of these results are doubtful; see the notes after them.", "structure": {"origin_choice": 2, "cell": {"a": 8.511, "c": 6.724}, "sites": [["Ba", "2a", 0.25, 0.25, 0], ["Ga", "2c", 0.75, 0.25, 0], ["Al", "2d", 0.75, 0.25, 0.5], ["Te", "8m", 0.0812, 0.9188, 0.2525]], "relaxed_in": "r²SCAN+rVV10", "starting_structure": "a calculated one, made by putting other elements into a structure from the Materials Project or the Crystallography Open Database and relaxing it with the learned potential PET-OMat"}, "values": {"lines_allowed_by_symmetry": 13, "strongest_line_cm-1": 125, "strongest_line_percent_of_area": 33, "strongest_line_efficiency_1e-9_per_cm_per_sr": 7100, "total_efficiency_1e-9_per_cm_per_sr": 21000, "lines": [{"frequency_cm-1": 48, "symmetry": "Eg", "area_percent_of_strongest": null, "kinetic_energy_and_motion": "Te 65%, Ba 17%"}, {"frequency_cm-1": 55, "symmetry": "B2g", "area_percent_of_strongest": 9, "kinetic_energy_and_motion": "Te 80%, Ga 17%"}, {"frequency_cm-1": 69, "symmetry": "Eg", "area_percent_of_strongest": 75, "kinetic_energy_and_motion": "Te 58%, Ba 24%, Ga 16%"}, {"frequency_cm-1": 82, "symmetry": "B1g", "area_percent_of_strongest": "<1", "kinetic_energy_and_motion": "Te 100%"}, {"frequency_cm-1": 85, "symmetry": "Eg", "area_percent_of_strongest": "<1", "kinetic_energy_and_motion": "Te 93%"}, {"frequency_cm-1": 97, "symmetry": "Eg", "area_percent_of_strongest": 9, "kinetic_energy_and_motion": "Ba 52%, Te 40%"}, {"frequency_cm-1": 111, "symmetry": "B2g", "area_percent_of_strongest": 7, "kinetic_energy_and_motion": "Te 87%"}, {"frequency_cm-1": 125, "symmetry": "A1g", "area_percent_of_strongest": 100, "kinetic_energy_and_motion": "Te 100%"}, {"frequency_cm-1": 147, "symmetry": "A1g", "area_percent_of_strongest": 59, "kinetic_energy_and_motion": "Te 100%"}, {"frequency_cm-1": 186, "symmetry": "Eg", "area_percent_of_strongest": 29, "kinetic_energy_and_motion": "Ga 64%, Te 30%; stretches Ga–Te"}, {"frequency_cm-1": 200, "symmetry": "B2g", "area_percent_of_strongest": 5, "kinetic_energy_and_motion": "Ga 72%, Te 23%; stretches Ga–Te"}, {"frequency_cm-1": 304, "symmetry": "Eg", "area_percent_of_strongest": 2, "kinetic_energy_and_motion": "Al 81%; stretches Al–Te"}, {"frequency_cm-1": 326, "symmetry": "B2g", "area_percent_of_strongest": 5, "kinetic_energy_and_motion": "Al 86%; stretches Al–Te"}], "optical_modes_by_where_symmetry_allows_them": {"Raman": "2A1g + B1g + 4B2g + 6Eg", "infrared": "4A2u + 5Eu", "neither Raman nor infrared": "A1u + 2A2g + 2B1u + B2u"}, "mean_electronic_permittivity": 6.85}, "ground_state": {"method": "r²SCAN+rVV10", "program": "dft", "energy_above_hull_meV_per_atom": 0, "magnetic_order": "none"}, "notes_on_the_results": {"notes": ["Its lines under 50 cm⁻¹ aren't counted among the strongest, in the shares or in the efficiencies. They lie close to the laser's own line, and their areas go nearly as the inverse square of an unsure frequency. As calculated, and in percent of the strongest line above 50 cm⁻¹, the area is 7 at 48 cm⁻¹.", "The line at 69 cm⁻¹ is 75% as strong as the strongest, so the calculation's error could make them change places.", "In the vibration at 125 cm⁻¹, with the largest move of an atom taken as 0.1 Å, the first-order changes of length include +0.03 Å for Al–Te (2.63 Å long), −0.09 Å for Ga–Te (2.65 Å long) and −0.03 Å for Ba–Te (3.59 Å long).", "With a least direct gap of only 1.30 eV in r²SCAN+rVV10, the Raman strengths are rough, and in our test a gap of 1.2 eV gave ZnO the wrong strongest line. They grow fast as a gap narrows, so any error in the gap shows in them, and a laser of 2.33 eV that is near the real gap, or above it, gives other strengths, by resonance.", "A separate calculation of its harmonic spectrum, by frozen waves, found no imaginary mode at its own wavevectors."]}, "run_times": {"this_property": ["r²SCAN+rVV10 finite-difference Γ-point phonons with their ground state (14 atoms, 54 k-points): 73 s on 16 vCPUs (AMD EPYC).", "r²SCAN DFPT permittivity and Born charges with their ground state (14 atoms, 54 k-points, further k-points of its own for the field's response): 64 s on 16 vCPUs (AMD EPYC).", "r²SCAN DFPT Raman tensors and χ⁽²⁾ with their ground state (14 atoms, 36 k-points, 150-point k-mesh for the density and further k-points of its own for the field's response): 2.9 min on 16 vCPUs (AMD EPYC).", "Together these used 82 vCPU-minutes."]}}